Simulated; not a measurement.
{"formula": "NaClO3", "space_group": "P2_13", "property": "effective masses", "method": {"name": "r²SCAN without spin–orbit coupling or phonons, as the bare bands' conductivity masses, averaged over each edge's carriers at 300 K", "program": "The DFT code and BoltzTraP2 26.3.1"}, "notes": ["The distance to the next band is the least at one k-point, among the states within 0.1 eV of the edge.", "Coordinates of k are in the reciprocal axes of the conventional cell.", "The remaining notes are on the crystal's structure and ground state.", "The gap in r²SCAN is typically 20 to 30% too narrow, by our tests."], "caution": "Some of these results are doubtful; see the notes after them.", "structure": {"cell": {"a": 6.538}, "sites": [["Na", "4a", 0.0693, 0.0693, 0.0693], ["Cl", "4a", 0.4152, 0.4152, 0.4152], ["O", "12b", 0.0008, 0.1994, 0.4064]], "relaxed_in": "r²SCAN", "starting_structure": "a measured one from the Crystallography Open Database"}, "values": {"electron_mass_mₑ": 8.4, "electron_density_of_states_mass_mₑ": 24, "effective_density_of_conduction_states_at_300_K_per_cm3": 2.9e+21, "conduction_bottom_at": "near k = (0.4, 0, 0)", "distance_to_the_next_conduction_band_eV": 0.0, "hole_mass_mₑ": 9.3, "hole_density_of_states_mass_mₑ": 21, "effective_density_of_valence_states_at_300_K_per_cm3": 2.4e+21, "valence_top_at": "near k = (0.4, 0, 0)", "distance_to_the_next_valence_band_eV": 0.0}, "ground_state": {"method": "r²SCAN", "program": "dft", "energy_above_hull_meV_per_atom": 121, "magnetic_order": "none"}, "notes_on_the_results": {"on_the_method": {"known_error": "We have no test on bands as narrow as its electrons' and holes', whose masses depend strongly on the functional, and whose real carriers often hop as small polarons."}}, "run_times": {"this_property": ["r²SCAN single point with band energies, 2 runs (20 atoms, 32 k-points): 7 s (bands at 1 k-point) and 14 s (bands at 22 k-points) on 4 vCPUs (AMD EPYC).", "r²SCAN single point with band energies, 4 runs (20 atoms, 32 k-points): from 15 s (bands at 119 k-points) to 28 s (bands at 320 k-points) on 16 vCPUs (AMD EPYC), summing to 85 s.", "BoltzTraP2, band interpolation and Boltzmann transport (20 atoms, 12 bands, 226 irreducible k-points): 9 s on 4 vCPUs (Intel Xeon).", "Together these used 25 vCPU-minutes."]}}